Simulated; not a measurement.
{"formula": "LuNi2B2C", "space_group": "I4/mmm", "property": "the elastic constants, and the bulk, shear and Young's moduli", "method": {"name": "small strains, starting from the crystal as relaxed in BEEF-vdW", "program": "VASP 6.6.1", "run_in": "BEEF-vdW", "as_run": ["VASP strained the relaxed crystal, in BEEF-vdW."], "in_general": "The cell is strained slightly along each independent direction, its atoms are relaxed, and the elastic constants are read from the stresses, in the ground state's own method and magnetic order. The moduli are Hill's means for a dense polycrystal at 0 K. They say how a perfect crystal gives at first, and nothing of when it yields or breaks. Our DFT code, VASP or ABINIT gives the forces and stresses, and our own scripts fit the constants to them. Outside our DFT code they also relax the atoms, and they correct VASP's stress for its cutoff."}, "notes": ["VASP strained the relaxed crystal, in BEEF-vdW."], "structure": {"cell": {"a": 3.485, "c": 10.584}, "sites": [["Lu", "2a", 0, 0, 0], ["Ni", "4d", 0, 0.5, 0.25], ["B", "4e", 0, 0, 0.3595], ["C", "2b", 0, 0, 0.5]], "relaxed_in": "BEEF-vdW", "starting_structure": "a calculated one from the Materials Project"}, "values": {"bulk_modulus_in_GPa": 182, "shear_modulus_in_GPa": 72, "Young's_modulus_in_GPa": 191}, "notes_on_the_results": {"notes": ["Elastic constants in GPa (atoms relaxed under strains of about 2%, x along a and y in the plane of a and b): C₁₁ = 266, C₁₂ = 154, C₁₃ = 125, C₃₃ = 297, C₄₄ = 53.2, C₆₆ = 136.", "A polycrystal, by Hill's mean: bulk modulus 182 GPa, shear modulus 71.9 GPa, Young's modulus 191 GPa, Poisson's ratio 0.33."]}, "run_times": {"this_calculation": ["The learned potential PET-OMat, finite-difference Hessian to precondition DFT's relaxation, 4 runs (6 atoms): 8 s each on 4 vCPUs (Intel Xeon), summing to 32 s.", "VASP, BEEF-vdW relaxation in a fixed cell for the elastic constants, 4 runs (6 atoms, 19×19×19 k-mesh, 3 steps): 15 to 71 min each on 16 vCPUs, summing to 2.4 h.", "Together these used 39 vCPU-hours."]}}